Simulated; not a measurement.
{"formula": "Y2PtTe", "space_group": "R-3m", "property": "Bader charges", "method": {"name": "r²SCAN+rVV10, with Bader's analysis of the density", "program": "our DFT code", "known_error": "In our tests on over 100 crystals, our DFT code's and VASP's mean charges of an element differed by 0.01 e in the median, and by about 0.3 e at most, in perchlorates, where our DFT code's match a calculation with all the electrons."}, "notes": ["A Bader charge is not an oxidation state: in a salt it's usually smaller, and in an alloy it also counts how the atoms share the space.", "Our own script averages the atoms' charges, and gives any maximum of the density on a bond between two like atoms of a non-metal or metalloid to those atoms.", "Electrons between the atoms, as in an electride, count as an atom's unless the density has a maximum there.", "The values leave out spin–orbit coupling."], "values": {"mean_charges_e": {"Y": 1.76, "Pt": -2.14, "Te": -1.39}, "mean_basin_volumes_Å3": {"Y": 16.0, "Pt": 34.8, "Te": 40.2}}, "structure": {"cell": {"a": 4.13, "c": 21.715}, "sites": [["Y", "6c", 0, 0, 0.2626], ["Pt", "3a", 0, 0, 0], ["Te", "3b", 0, 0, 0.5]], "relaxed_in": "r²SCAN+rVV10", "starting_structure": "a calculated one from the Alexandria database"}, "ground_state": {"method": "r²SCAN+rVV10", "program": "our DFT code", "energy_above_hull_meV_per_atom": 64, "magnetic_order": "none"}, "run_times": {"this_property": ["Our DFT code, r²SCAN+rVV10 single point with Bader charges (4 atoms, 2,048 k-points): 38 s on 4 vCPUs (Intel Xeon)."]}}